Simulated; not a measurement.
{"material": "Hf0.5Zr0.5O2 with Sc on 9.38% of the cation sites and P on 9.38% of the cation sites, stress-free", "wanted": "its permittivity, stiffness and piezoelectric constants", "series": ["Hf0.5Zr0.5O2 with 3 X on cation sites and 3 P on cation sites, in a cell of 32 formula units, stress-free: the element X changes", "Hf0.5Zr0.5O2 with n Sc on cation sites and n P on cation sites, in a cell of 32 formula units, stress-free: the number n changes", "Fluorite oxides with 3 Sc on cation sites and 3 P on cation sites, in a cell of 32 formula units, stress-free: the host changes"], "method": "Plane-wave PAW DFT in our DFT code, at 0 K, in a neutral periodic cell of 32 formula units, Hf13Zr13Sc3P3O64, with a smooth cutoff centred at 570 eV (510 in HSE06). Structures were searched with the learned potential PET-MAD, and relaxed on the forces of r²SCAN+rVV10. The cations are in one fixed quasi-random arrangement. The search for the tetragonal phase leans against forms in which Hf and Zr lose their eighth bond, so such a form can lie lower. The cell's edges are relaxed and its angles held, but for the monoclinic one. Values in r²SCAN, PBEsol, LDA and HSE06 are each relaxed again in that functional, on its own lattice. Gaps are between the last filled and the first empty level on four k-points that include Γ, after a search for lower electronic states. Optical permittivities and Born charges are by perturbation theory, on k-points that our DFT code refines. The ions' harmonic response, the stiffness and the Berry phases are by finite differences on the k-point (¼, ¼, ¼), and in HSE06 on those four points.", "definitions": "Permittivities are relative and at fixed strain, stiffnesses are at fixed field, and piezoelectric constants are the proper ones. All are those of one domain, with no part from moving walls, hopping defects or a change of phase. Axes 1, 2 and 3 are x, y and z, which lie along or near each cell's a, b and c. In the polar phase a is the long axis, and c points along the polarisation as counted from the fluorite structure. The tetragonal phase has a cell like the fluorite's, and its fourfold axis is that of its largest shift, which is usually a. d33f is along c, with the plane across it clamped. A mean is a third of the trace. The effective polar frequency is that at which one vibration with all the Born charges' strength would give the ions' part of the permittivity. The shifts are means along axis 3, for a field or a strain along it, and linearity is tested only there. Coordinations are Hoppe's effective ones.", "known_errors": ["Mean errors of r²SCAN+rVV10 against measurements at room temperature, with marks that were set beforehand: monoclinic and polar fluorites' static permittivity, 17% on 4 values (mark 25%); bulk yttria-stabilised zirconia's static permittivity, 21% on 4 values (mark 20%) and 44% on 1 change with doping, which misses; doped tetragonal and cubic films' static permittivity, 41% on 6 values (mark 25%), which misses; yttria-stabilised zirconia's optical permittivity, 9% on 1 value (mark 10%).", "For HfO2 and its alloys alone, the sizes were off by these amounts: static permittivity −31 to +145% (8 values).", "For ZrO2 and its alloys alone, the sizes were off by these amounts: static permittivity −11 to +27% (6 values); optical permittivity +9% (1 value).", "Laboratories differ by up to about half on these permittivities. Stiffnesses, piezoelectric constants, strained films and uncompensated vacancies weren't checked against measurements.", "Against denser k-meshes, in one or two doped cells, the semilocal permittivities, stiffnesses and e33 moved by 0.2% at most, and the shears' e by under 2%, but the one k-point splits tetragonal HfO2's two equal principal values by up to 6%.", "In 16 polar cells VASP, along our DFT code's patterns of shifts, differed on average by 2.9% in the ions' part of ε33, 3.7% in e33 and 0.6% in C33.", "In 3 doped hafnias, the standard deviation between two or three quasi-random arrangements was 0 to 2% in the monoclinic phase's mean static permittivity, 1 to 5% in the polar one's, 18 to 39% in the tetragonal one's and 7 to 43% in e33.", "In 5 doped zirconias, the standard deviation between two or three quasi-random arrangements was 0 to 1% in the monoclinic phase's mean static permittivity, 1 to 10% in the polar one's, 2 to 7% in the tetragonal one's and 3 to 32% in e33."], "doubts": ["Some of these results are doubtful; see the notes after them."], "phases": {"polar orthorhombic (Pca2₁)": {"mean_static_permittivity": {"r²SCAN+rVV10": 23.6, "r²SCAN": 24.2, "PBEsol": 25.6, "LDA": 24.1, "HSE06": 23.5}, "static_permittivity_11_22_33": {"r²SCAN+rVV10": [19.5, 25.4, 25.9], "r²SCAN": [19.9, 25.9, 26.6], "PBEsol": [20.9, 27.1, 28.8], "LDA": [19.8, 25.5, 26.9], "HSE06": [19.4, 25.1, 25.8]}, "mean_optical_permittivity": {"r²SCAN+rVV10": 4.66, "r²SCAN": 4.63, "PBEsol": 5.07, "LDA": 5.09, "HSE06": 4.33}, "e33_C_per_m2": {"r²SCAN+rVV10": -0.33, "r²SCAN": -0.21, "PBEsol": -0.23, "LDA": -0.44, "HSE06": -0.15}, "e31_C_per_m2": {"r²SCAN+rVV10": -0.84, "r²SCAN": -1.12, "PBEsol": -1.17, "LDA": -0.72, "HSE06": -1.23}, "e32_C_per_m2": {"r²SCAN+rVV10": -1.08, "r²SCAN": -1.09, "PBEsol": -1.15, "LDA": -1.12, "HSE06": -1.02}, "e15_C_per_m2": {"r²SCAN+rVV10": 0.0, "r²SCAN": -0.05, "PBEsol": -0.09, "LDA": 0.0, "HSE06": -0.07}, "e24_C_per_m2": {"r²SCAN+rVV10": 0.85, "r²SCAN": 0.78, "PBEsol": 0.77, "LDA": 0.8, "HSE06": 0.72}, "d33_pm_per_V": {"r²SCAN+rVV10": 1.5, "r²SCAN": 2.5, "PBEsol": 2.1, "LDA": 0.6, "HSE06": 2.7}, "d31_pm_per_V": {"r²SCAN+rVV10": -1.4, "r²SCAN": -2.8, "PBEsol": -3.7, "LDA": -1.3, "HSE06": -3.3}, "d32_pm_per_V": {"r²SCAN+rVV10": -3.8, "r²SCAN": -3.9, "PBEsol": -3.5, "LDA": -3.3, "HSE06": -3.6}, "d15_pm_per_V": {"r²SCAN+rVV10": 1.3, "r²SCAN": 0.7, "PBEsol": -1.3, "LDA": 0.5, "HSE06": 0.7}, "d24_pm_per_V": {"r²SCAN+rVV10": 13.5, "r²SCAN": 12.2, "PBEsol": 11.8, "LDA": 11.6, "HSE06": 11.0}, "d33f_pm_per_V": {"r²SCAN+rVV10": -0.6, "r²SCAN": -0.1, "PBEsol": -0.5, "LDA": -1.19, "HSE06": 0.19}, "C11_C22_C33_GPa": {"r²SCAN+rVV10": [290, 320, 335], "r²SCAN": [270, 318, 328], "PBEsol": [272, 309, 324], "LDA": [303, 326, 346], "HSE06": [258, 323, 328]}, "C23_C13_C12_GPa": {"r²SCAN+rVV10": [143, 102, 122], "r²SCAN": [142, 93, 117], "PBEsol": [139, 99, 109], "LDA": [147, 111, 122], "HSE06": [142, 85, 114]}, "C44_C55_C66_GPa": {"r²SCAN+rVV10": [69, 55, 80], "r²SCAN": [68, 48, 74], "PBEsol": [65, 48, 74], "LDA": [71, 56, 85], "HSE06": [70, 44, 71]}, "Hill_bulk_and_shear_moduli_GPa": {"r²SCAN+rVV10": [184, 76], "r²SCAN": [176, 71], "PBEsol": [175, 71], "LDA": [191, 79], "HSE06": [171, 69]}, "gap_eV": {"r²SCAN+rVV10": 4.27, "r²SCAN": 4.26, "PBEsol": 3.8, "LDA": 3.83, "HSE06": 5.45}, "lattice_constants_A": {"r²SCAN+rVV10": [5.289, 5.01, 5.055], "r²SCAN": [5.312, 5.022, 5.07], "PBEsol": [5.282, 5.002, 5.047], "LDA": [5.224, 4.962, 5.004], "HSE06": [5.307, 5.016, 5.065]}, "what_explains_them_in_r²SCAN+rVV10": {"volume_per_cation_site_A3": 33.49, "density_g_per_cm3": 7.372, "by_element": {"Sc": {"coordination": 6.0, "bond_A": 2.134, "bader_charge_e": 2.13, "mean_born_charge_e": 3.98, "shift_against_O_pm_per_MV_per_cm": 0.92, "shift_against_O_pm_per_percent_of_strain": -1.12}, "Hf": {"coordination": 6.1, "bond_A": 2.104, "bader_charge_e": 2.72, "mean_born_charge_e": 5.17, "shift_against_O_pm_per_MV_per_cm": 1.09, "shift_against_O_pm_per_percent_of_strain": -0.04}, "Zr": {"coordination": 6.4, "bond_A": 2.131, "bader_charge_e": 2.69, "mean_born_charge_e": 5.27, "shift_against_O_pm_per_MV_per_cm": 1.01, "shift_against_O_pm_per_percent_of_strain": -0.68}, "P": {"coordination": 4.3, "bond_A": 1.599, "bader_charge_e": 3.81, "mean_born_charge_e": 4.35, "shift_against_O_pm_per_MV_per_cm": -0.14, "shift_against_O_pm_per_percent_of_strain": -0.56}, "O": {"coordination": 2.8, "bond_A": 2.015, "bader_charge_e": -1.38, "mean_born_charge_e": -2.51}}, "largest_shear_stress_that_the_held_shape_leaves_GPa": 1.6, "anions'_mean_polar_shift_A": 0.215, "effective_polar_frequency_per_cm": 299, "ions'_part_of_the_permittivity_33": {"linear": 21.2, "between fields of ±1 MV/cm": 21.3}, "with_the_ions_clamped": {"e33_C_per_m2": 0.48, "C33_GPa": 427}, "ions'_part_of_e33_C_per_m2": {"linear": -0.81, "between strains of ±0.5%": -0.81}}}, "tetragonal (P4₂/nmc)": {"mean_static_permittivity": {"r²SCAN+rVV10": 32.0, "r²SCAN": 32.8, "PBEsol": 34.5, "LDA": 32.7, "HSE06": 31.7}, "static_permittivity's_principal_values": {"r²SCAN+rVV10": [22.0, 30.2, 43.9], "r²SCAN": [23.0, 32.0, 43.5], "PBEsol": [23.4, 32.0, 48.1], "LDA": [22.0, 29.3, 46.7], "HSE06": [22.7, 31.3, 41.1]}, "mean_optical_permittivity": {"r²SCAN+rVV10": 4.66, "r²SCAN": 4.64, "PBEsol": 5.07, "LDA": 5.08, "HSE06": 4.34}, "gap_eV": {"r²SCAN+rVV10": 4.49, "r²SCAN": 4.48, "PBEsol": 3.98, "LDA": 4.02, "HSE06": 5.69}, "lattice_constants_A": {"r²SCAN+rVV10": [5.108, 5.17, 5.027], "r²SCAN": [5.124, 5.189, 5.037], "PBEsol": [5.105, 5.16, 5.023], "LDA": [5.059, 5.104, 4.984], "HSE06": [5.121, 5.179, 5.029]}, "share_of_Hf_and_Zr_with_eight_bonds_of_those_that_vacancies_allow": {"r²SCAN+rVV10": 0.65, "r²SCAN": 0.62, "PBEsol": 0.62, "LDA": 0.69, "HSE06": 0.62}, "no_value": {"r²SCAN+rVV10": "It's unstable against some strain, so nothing that rests on its stiffness is given."}, "what_explains_them_in_r²SCAN+rVV10": {"volume_per_cation_site_A3": 33.19, "density_g_per_cm3": 7.439, "by_element": {"Sc": {"coordination": 6.0, "bond_A": 2.127, "bader_charge_e": 2.14, "mean_born_charge_e": 4.04, "shift_against_O_pm_per_MV_per_cm": 1.42}, "Hf": {"coordination": 6.2, "bond_A": 2.116, "bader_charge_e": 2.73, "mean_born_charge_e": 5.23, "shift_against_O_pm_per_MV_per_cm": 1.38}, "Zr": {"coordination": 6.2, "bond_A": 2.123, "bader_charge_e": 2.69, "mean_born_charge_e": 5.33, "shift_against_O_pm_per_MV_per_cm": 1.46}, "P": {"coordination": 4.0, "bond_A": 1.561, "bader_charge_e": 3.87, "mean_born_charge_e": 4.07, "shift_against_O_pm_per_MV_per_cm": -0.42}, "O": {"coordination": 2.8, "bond_A": 2.012, "bader_charge_e": -1.38, "mean_born_charge_e": -2.52}}, "largest_shear_stress_that_the_held_shape_leaves_GPa": 0.9, "anions'_mean_tetragonal_shift_along_a_b_c_A": [0.13, 0.3, 0.05], "effective_polar_frequency_per_cm": 249, "ions'_part_of_the_permittivity_33": {"linear": 29.5, "between fields of ±1 MV/cm": 29.5}}}, "monoclinic (P2₁/c)": {"mean_static_permittivity": {"r²SCAN+rVV10": 17.9, "r²SCAN": 18.6, "PBEsol": 18.8, "LDA": 17.5, "HSE06": 18.2}, "static_permittivity's_principal_values": {"r²SCAN+rVV10": [15.0, 16.7, 22.1], "r²SCAN": [15.3, 17.0, 23.3], "PBEsol": [15.8, 17.5, 23.1], "LDA": [14.9, 16.6, 21.0], "HSE06": [14.8, 16.5, 23.3]}, "mean_optical_permittivity": {"r²SCAN+rVV10": 4.46, "r²SCAN": 4.43, "PBEsol": 4.83, "LDA": 4.85, "HSE06": 4.13}, "Hill_bulk_and_shear_moduli_GPa": {"r²SCAN+rVV10": [174, 77]}, "gap_eV": {"r²SCAN+rVV10": 4.0, "r²SCAN": 4.04, "PBEsol": 3.49, "LDA": 3.44, "HSE06": 5.25}, "lattice_constants_A": {"r²SCAN+rVV10": [5.357, 5.193, 5.127], "r²SCAN": [5.378, 5.213, 5.137], "PBEsol": [5.35, 5.19, 5.13], "LDA": [5.293, 5.136, 5.096], "HSE06": [5.377, 5.219, 5.131]}, "what_explains_them_in_r²SCAN+rVV10": {"angles_deg": [90.0, 90.0, 101.1], "volume_per_cation_site_A3": 34.99, "density_g_per_cm3": 7.056, "by_element": {"Sc": {"coordination": 5.8, "bond_A": 2.106, "bader_charge_e": 2.12, "mean_born_charge_e": 3.9, "shift_against_O_pm_per_MV_per_cm": 0.65}, "Hf": {"coordination": 6.3, "bond_A": 2.107, "bader_charge_e": 2.72, "mean_born_charge_e": 5.14, "shift_against_O_pm_per_MV_per_cm": 0.6}, "Zr": {"coordination": 6.4, "bond_A": 2.128, "bader_charge_e": 2.68, "mean_born_charge_e": 5.22, "shift_against_O_pm_per_MV_per_cm": 0.6}, "P": {"coordination": 4.0, "bond_A": 1.553, "bader_charge_e": 3.87, "mean_born_charge_e": 4.08, "shift_against_O_pm_per_MV_per_cm": 0.05}, "O": {"coordination": 2.8, "bond_A": 2.006, "bader_charge_e": -1.38, "mean_born_charge_e": -2.48}}, "largest_shear_stress_that_the_held_shape_leaves_GPa": 5.0, "effective_polar_frequency_per_cm": 346, "ions'_part_of_the_permittivity_33": {"linear": 13.9, "between fields of ±1 MV/cm": 13.9}}}}, "changes": {"from": "Hf0.5Zr0.5O2, stress-free", "the polar phase's mean static permittivity": {"r²SCAN+rVV10": 0.7, "r²SCAN": 0.6, "PBEsol": 1.4, "LDA": 1.4, "HSE06": 0.8, "methods_agree_on_the_sign": "yes"}, "the polar phase's e33, in C/m²": {"r²SCAN+rVV10": 1.19, "r²SCAN": 1.16, "PBEsol": 1.21, "LDA": 1.17, "HSE06": 1.2, "methods_agree_on_the_sign": "yes"}, "the polar phase's d33 with its plane clamped, in pm/V": {"r²SCAN+rVV10": 3.28, "r²SCAN": 3.38, "PBEsol": 3.32, "LDA": 2.97, "HSE06": 3.51, "methods_agree_on_the_sign": "yes"}, "the tetragonal phase's mean static permittivity": {"r²SCAN+rVV10": -28.2, "r²SCAN": -44.5, "PBEsol": -28.9, "LDA": -13.5, "HSE06": -31.2, "methods_agree_on_the_sign": "yes"}, "the monoclinic phase's mean static permittivity": {"r²SCAN+rVV10": -0.6, "r²SCAN": -0.2, "PBEsol": -0.6, "LDA": -1.0, "HSE06": 0.1, "methods_agree_on_the_sign": "too close to tell"}}, "r²SCAN+rVV10_structure_of_the_polar_phase": {"cell_A": [[10.579, 0.0, 0.0], [0.0, 10.02, 0.0], [0.0, 0.0, 10.11]], "fractional_positions": {"Sc": "0.9811 0.9849 0.0034; 0.5136 0.7425 0.7348; 0.4860 0.4943 0.4923", "Hf": "0.9813 0.0037 0.5011; 0.0115 0.7636 0.2504; 0.9855 0.5075 0.4970; 0.0074 0.2405 0.7458; 0.7290 0.7589 0.4978; 0.7426 0.2868 0.5246; 0.5155 0.7607 0.2492; 0.4861 0.4643 0.0256; 0.5078 0.2547 0.7669; 0.2526 0.0035 0.2359; 0.2368 0.7438 0.0059; 0.2338 0.7798 0.4907; 0.2153 0.2418 0.9913", "Zr": "0.0095 0.7640 0.7443; 0.9778 0.4901 0.9996; 0.0256 0.2581 0.2628; 0.7617 0.9892 0.7556; 0.7671 0.9925 0.2438; 0.7312 0.7478 0.0010; 0.7627 0.4864 0.2591; 0.7383 0.2644 0.9956; 0.4819 0.9669 0.9890; 0.4921 0.0003 0.5069; 0.2690 0.9790 0.7531; 0.2621 0.4965 0.2647; 0.2541 0.2719 0.5232", "P": "0.7860 0.5161 0.7491; 0.5224 0.1980 0.2169; 0.2729 0.5474 0.7232", "O": "0.8615 0.8482 0.8731; 0.8853 0.8671 0.6234; 0.8653 0.8617 0.3777; 0.8792 0.8544 0.1286; 0.9252 0.5868 0.8090; 0.8180 0.5991 0.6030; 0.9245 0.5998 0.3316; 0.8221 0.5934 0.0780; 0.8284 0.3951 0.8623; 0.9156 0.3723 0.6263; 0.8710 0.3559 0.3807; 0.8955 0.3516 0.1236; 0.9216 0.0964 0.8400; 0.8345 0.1142 0.5938; 0.9171 0.1007 0.3328; 0.8148 0.0928 0.0771; 0.6135 0.8682 0.8667; 0.6373 0.8976 0.6199; 0.6150 0.9037 0.3716; 0.6311 0.8900 0.1197; 0.6928 0.6178 0.8185; 0.5701 0.6629 0.5633; 0.6835 0.6688 0.3159; 0.5628 0.6507 0.0677; 0.5930 0.3734 0.8954; 0.6882 0.4125 0.6731; 0.6409 0.4189 0.4095; 0.6534 0.3983 0.1227; 0.6737 0.1474 0.8351; 0.5866 0.1661 0.5753; 0.6507 0.1848 0.2929; 0.5606 0.1452 0.0765; 0.3625 0.8349 0.8725; 0.3864 0.8576 0.6201; 0.3603 0.8785 0.3688; 0.3809 0.8429 0.1210; 0.4003 0.5591 0.7999; 0.3097 0.6112 0.5869; 0.4260 0.6048 0.3240; 0.3185 0.5704 0.0758; 0.3678 0.3256 0.9171; 0.4181 0.3525 0.6256; 0.3501 0.3808 0.3962; 0.4426 0.3243 0.1825; 0.4344 0.0739 0.8168; 0.3300 0.0957 0.5749; 0.4365 0.1013 0.2953; 0.3159 0.0773 0.0570; 0.1168 0.8750 0.8753; 0.1335 0.9032 0.6213; 0.1084 0.9025 0.3718; 0.1382 0.8753 0.1271; 0.1821 0.6359 0.8093; 0.0683 0.6706 0.5680; 0.1764 0.6637 0.3279; 0.0703 0.6482 0.0745; 0.0732 0.3513 0.8965; 0.1946 0.4224 0.6804; 0.1153 0.4004 0.3992; 0.1508 0.3780 0.1383; 0.1762 0.1449 0.8156; 0.0788 0.1700 0.5724; 0.1899 0.1625 0.3376; 0.0780 0.1294 0.1055"}}, "notes_on_the_results": {"doubts": ["In every method the tetragonal cell has distorted with the cell's own period, and only 62 to 69% of the Hf and Zr that could have eight bonds keep them. That can halve its permittivity.", "In r²SCAN+rVV10 the tetragonal cell would deform if it were wholly free, so its permittivity is only that of a held cell. The other methods weren't tested for that."]}, "run_times": ["one phase's search with PET-MAD, and its r²SCAN+rVV10 relaxations in our DFT code, 6 runs (96 atoms): 412 to 1,293 s each on 8 vCPUs (AMD EPYC, Intel Xeon).", "r²SCAN+rVV10 relaxations and responses to fields and strains, for 3 phases, in our DFT code (96 atoms): 4,480 s on 16 vCPUs (Intel Xeon 6975P-C).", "the phases relaxed again in r²SCAN, in our DFT code, with steps from PET-MAD (96 atoms): 194 s on 8 vCPUs (Intel Xeon).", "r²SCAN relaxations and responses to fields and strains, for 3 phases, in our DFT code (96 atoms): 3,229 s on 16 vCPUs (Intel Xeon).", "the phases relaxed again in PBEsol, in our DFT code, with steps from PET-MAD (96 atoms): 161 s on 8 vCPUs (Intel Xeon).", "PBEsol relaxations and responses to fields and strains, for 3 phases, in our DFT code (96 atoms): 1,832 s on 16 vCPUs (AMD EPYC).", "the phases relaxed again in LDA, in our DFT code, with steps from PET-MAD (96 atoms): 165 s on 8 vCPUs (Intel Xeon).", "LDA relaxations and responses to fields and strains, for 3 phases, in our DFT code (96 atoms): 1,171 s on 16 vCPUs (Intel Xeon).", "HSE06 relaxations and responses to fields and strains, for 3 phases, in our DFT code (96 atoms): 498 s on one H100."]}